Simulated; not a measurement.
{"formula": "Sr10Cu5W4MoO30", "space_group": "I4/m", "property": "Bader charges", "method": {"name": "r²SCAN+U (U = 3 eV on Cu, 3 eV on W and 2.7 eV on Mo), with Bader's analysis of the density", "program": "our DFT code", "known_error": "In our tests on over 100 crystals, our DFT code's and VASP's mean charges of an element differed by 0.01 e in the median, and by about 0.3 e at most, in perchlorates, where our DFT code's match a calculation with all the electrons."}, "notes": ["Sites are numbered by element in the order of the structure's list, and are given only where an element's atoms differ by 0.05 e or more.", "A Bader charge is not an oxidation state: in a salt it's usually smaller, and in an alloy it also counts how the atoms share the space.", "Our own script averages the atoms' charges, and gives any maximum of the density on a bond between two like atoms of a non-metal or metalloid to those atoms.", "The values leave out spin–orbit coupling.", "The remaining notes are on the crystal's structure and ground state.", "In our tests on ten oxides and oxychlorides of divalent Cu, the gap in r²SCAN with a U missed measured ones by 0.4 eV on average, and was from 1.0 too narrow to 0.4 too wide.", "r²SCAN+U can choose the wrong magnetic order, or give one to a crystal that really has none."], "values": {"mean_charges_e": {"Sr": 1.65, "Cu": 1.28, "W": 3.16, "Mo": 2.88, "O": -1.28}, "charges_of_unlike_sites_e": {"O1": -1.33, "O2": -1.33, "O3": -1.33, "O4": -1.33, "O5": -1.28, "O6": -1.22, "O7": -1.27, "O8": -1.27}, "mean_basin_volumes_Å3": {"Sr": 15.8, "Cu": 8.8, "W": 8.3, "Mo": 8.2, "O": 12.6}}, "structure": {"cell": {"a": 5.406, "c": 42.507}, "sites": [["Sr", "4d", 0, 0.5, 0.25], ["Sr", "8g", 0, 0.5, 0.0497], ["Sr", "8g", 0, 0.5, 0.1499], ["Cu", "2a", 0, 0, 0], ["Cu", "4e", 0, 0, 0.1999], ["Cu", "4e", 0, 0, 0.4002], ["W", "4e", 0, 0, 0.0998], ["W", "4e", 0, 0, 0.3001], ["Mo", "2b", 0, 0, 0.5], ["O", "4e", 0, 0, 0.0547], ["O", "4e", 0, 0, 0.145], ["O", "4e", 0, 0, 0.2549], ["O", "4e", 0, 0, 0.3452], ["O", "4e", 0, 0, 0.455], ["O", "8h", 0.2081, 0.2997, 0], ["O", "16i", 0.1989, 0.7067, 0.0998], ["O", "16i", 0.199, 0.7068, 0.3001]], "relaxed_in": "r²SCAN+U (U = 3 eV on Cu, 3 eV on W and 2.7 eV on Mo)", "starting_structure": "a calculated one from the Materials Project"}, "ground_state": {"method": "r²SCAN+U", "program": "our DFT code", "energy_above_hull_meV_per_atom": 15, "magnetic_order": "antiferromagnetic"}, "run_times": {"this_property": ["Our DFT code, r²SCAN+U single point with Bader charges (100 atoms, 100 k-points, spin-polarised): 55 min on 32 vCPUs (Intel Xeon)."]}}